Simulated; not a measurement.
{"formula": "Ca3MgI8", "space_group": "R-3m", "property": "one free layer's structure and bands, and the energy to peel it off the crystal", "method": {"name": "r²SCAN+rVV10, with HSE06 for the gap that is marked so", "program": "dft", "known_error": "In our tests its exfoliation energies lay within the wide scatter of measurements for three crystals and 35% under the one measurement for a fourth, the gaps of 11 monolayers were on average a fifth narrower than tunnelling spectra give on a substrate (which itself narrows them), and the ionisation energies of three dichalcogenides were within 0.15 eV of the usual values on a substrate, so that with the narrow gaps their affinities came out 0.4 to 0.6 eV too large, while wide-gap BN's ionisation energy was 1.5 eV too small. Those tests were all without HSE06."}, "notes": ["The layer's other figures leave out spin–orbit coupling.", "The shortest contact between the crystal's layers is I–I.", "The layer was relaxed with about 14 Å of vacuum between its images, keeping its symmetry, and wasn't tested for distortions or unstable vibrations. Its cell is converged to about 0.3% by its stress, with any steps made between relaxations in fixed cells.", "The space group and the ground state are the bulk crystal's, as are the sizes of the errors in the later notes, though their warnings about the method hold for the layer too.", "The remaining notes are on the crystal's structure and ground state.", "The gap of a halide in r²SCAN+rVV10 is typically 25 to 35% too narrow, by our tests.", "With spin–orbit coupling a gap in r²SCAN+rVV10 is usually too narrow, so it needn't be nearer the real one than the gap without."], "caution": "Some of these results are doubtful; see the notes after them.", "values": {"exfoliation_energy_meV_per_Å2": 10.4, "exfoliation_energy_meV_per_atom": 58, "exfoliation_energy_from_a_better_stacking_meV_per_Å2": 10.6, "layer_band_gap_eV": 3.93, "layer_gap_is_direct": true, "layer_valence_top_at": "Γ", "layer_conduction_bottom_at": "Γ", "layer_band_gap_hse06_eV": 4.43, "layer_band_gap_with_spin_orbit_eV": 3.59, "layer_ionisation_energy_eV": 6.94, "layer_electron_affinity_eV": 3.01, "layer_magnetic_order": "none", "layer_thickness_between_outermost_nuclei_Å": 3.61, "layer_strain_when_freed_percent": 0.0, "layer_spacing_in_the_crystal_Å": 6.99, "shortest_contact_between_layers_Å": 4.23}, "structure": {"free_layer": {"layer_group_in_its_standard_setting": "p-3m1", "cell": {"a": 8.795, "b": 8.795, "gamma": 120.0}, "columns": ["element", "x", "y", "height_Å"], "atoms": [["Ca", 0.0, 0.5, 0.0], ["Ca", 0.5, 0.0, 0.0], ["Ca", 0.5, 0.5, 0.0], ["Mg", 0.0, 0.0, 0.0], ["I", 0.3333, 0.6667, -1.803], ["I", 0.3162, 0.1581, -1.725], ["I", 0.8419, 0.1581, -1.725], ["I", 0.8419, 0.6838, -1.725], ["I", 0.1581, 0.3162, 1.725], ["I", 0.1581, 0.8419, 1.725], ["I", 0.6838, 0.8419, 1.725], ["I", 0.6667, 0.3333, 1.803]], "relaxed_in": "r²SCAN+rVV10"}, "bulk_crystal": {"cell": {"a": 8.795, "c": 20.971}, "sites": [["Ca", "9d", 0.5, 0, 0.5], ["Mg", "3b", 0, 0, 0.5], ["I", "6c", 0, 0, 0.2518], ["I", "18h", 0.1584, 0.8416, 0.5823]], "relaxed_in": "r²SCAN+rVV10", "starting_structure": "a calculated one from the Alexandria database"}}, "ground_state": {"method": "r²SCAN+rVV10", "program": "dft", "energy_above_hull_meV_per_atom": 11, "magnetic_order": "none"}, "notes_on_the_results": {"notes": ["By an estimate from runs of rigid layers, the crystal would gain 0.3 meV/Å² by sliding its layers to another stacking.", "Where the edges lie is less sure than the gap, since other valleys may come close.", "In HSE06, by the DFT code, at the same positions and without spin–orbit coupling, the layer's gap is 4.43 eV, direct or nearly so. The crystal's gap in HSE06 is 4.02 eV.", "In the DFT code's r²SCAN+rVV10, the layer's gap is 3.59 eV with spin–orbit coupling and 3.93 eV without."]}, "run_times": {"this_property": ["r²SCAN+rVV10 single point, 8 runs (12 atoms): from 14 s (36 k-points) to 28 s (9 k-points, cell with vacuum) on 4 vCPUs (Intel Xeon), summing to 2.8 min.", "r²SCAN+rVV10 single point (12 atoms, 36 k-points): 12 s on 16 vCPUs (Intel Xeon).", "r²SCAN+rVV10 relaxation in a fixed cell (12 atoms, 9 k-points, cell with vacuum, 5 steps): 49 s on 4 vCPUs (Intel Xeon).", "r²SCAN+rVV10 single point with band energies, 4 runs (12 atoms, 9 k-points, cell with vacuum): from 16 s (bands at 16 k-points) to 44 s (bands at 43 k-points) on 16 vCPUs (Intel Xeon), summing to 2.0 min.", "HSE06 single point with band energies (12 atoms, 9 k-points, bands at 1 k-point, cell with vacuum): 28 s on 32 vCPUs (Intel Xeon).", "HSE06 single point (12 atoms, 16 k-points): 16 s on 16 vCPUs (Intel Xeon).", "r²SCAN+rVV10+SOC single point with band energies, 2 runs (12 atoms, 9 k-points, cell with vacuum): 19 s (bands at 7 k-points) and 43 s (with a search for the band edges over many further k-points) on 16 vCPUs.", "Together these used 86 vCPU-minutes."]}}